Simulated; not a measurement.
{"film": "hydrogenated amorphous silicon carbonitride (SiCN:H) with 39% H", "guest": "Y", "method": "Plane-wave PAW DFT in our DFT code, at Γ, in fixed periodic cells with one added atom of the guest. Many starts were proposed by a learned potential, and r²SCAN found every structure here, with a cutoff of 330 eV, coarse grids and a held total spin. Energies are single points at those structures, with a free spin and the program's search for lower electronic states, in r²SCAN, r²SCAN+rVV10 and PBEsol at 570 eV, and in HSE06 and DD-PBE0 at 510 eV. (The cutoffs are smooth, and the program's warnings quote their upper ends, 10% higher.) Another method may prefer another site, spin or path than r²SCAN's. DD-PBE0 is PBE0 with 1/ε∞ of exact exchange, here 0.3. A full shell with a wide gap was tested for a magnetic state only in r²SCAN. There is no spin–orbit coupling, and no thermal or zero-point term. A cell's highest filled and lowest empty Kohn–Sham levels are given where they lie at the guest, shifted for its images, which can put them outside the gap.", "cells": "The film is modelled by 5 periodic cells, with no surface, which were chosen from 12 for a low energy and a wide gap. Each was built from chosen groups, with no dangling bond, by Wooten, Winer and Weaire's bond switching on our own rough springs, at a chosen 1.9 g/cm³, so its chemistry is assumed, and a deposited film has more defects. The learned potential PET-MAD-S 1.6 then relaxed each, with or without a brief anneal, and kept whichever of 50 or more local disturbances lowered it, and r²SCAN+rVV10 relaxed it to zero stress. This record uses 4 of them.", "check_against_measurements": "We found no measured energy of solution or charge level to check these against. Ten ions' bonds in silica, two silicate glasses and As₂Se₃ were a mean of 3.7% from those in X-ray absorption, and mostly too long, which missed our mark of 3%. The measured ions have compensating charges nearby, which these lack, and six are in a glass of another composition.", "known_errors": "Cells scatter by a median 0.14 eV, and in 10 trials another seed's first search moved the stablest energy by a mean of 0.15 eV (each about 6% of a typical one), and at worst by 0.65 eV. In cells four times as large, 9 energies at charge +1 moved by a mean of 0.02 eV (about 1%), 16 at +2 by 0.10 eV (2%), and 10 at higher charges by 0.25 eV (5%), and at worst by 0.53 eV. About a tenth of charged sites have a potential that is centred away from the guest, and can be further off. VASP's r²SCAN, at the same structures, differed from 21 energies of solution by a mean of 0.04 eV (1.5%). A search twice as hard found a site over 0.1 eV lower for 16 of 81 charges, and ended that much higher for 3. Real films have rarer and deeper sites, and other defects, than a few small cells do, and their density may differ.", "film_alone": {"atoms_in_a_cell": {"Si": 36, "N": 22, "C": 28, "H": 54}, "density_g_per_cm3": 1.89, "r²SCAN_permittivity_at_Γ_as_a_median_of_three_cells": {"static": 4.92, "optical": 3.31}, "gap_at_Γ_eV": {"r²SCAN": 4.04, "r²SCAN+rVV10": 3.95, "PBEsol": 3.52, "HSE06": 4.76, "DD-PBE0": 5.89}}, "definitions": "An energy of solution is that of moving one atom from its own crystal (hcp Y, relaxed in each semilocal method on a dense mesh), or from the vacuum, to the lowest site found in a cell. Any electrons go to or from the middle of that method's gap. A real contact sets another Fermi level, and each eV higher adds the charge × 1 eV, so a negative energy needn't mean that the metal dissolves. A charge is the whole cell's, and needn't be the guest's oxidation state. Its images are corrected by Kumagai and Oba's scheme. Charges from 0 to +3 were tried. A learned potential relaxed over 100 starts in a cell, in its voids and its bonds, and at each charge r²SCAN relaxed the lowest few and some others. In cell 2 r²SCAN also started from low sites found there for Be. The guest replaces no atom, so a slow reaction with the film could end lower. A charge has values only if r²SCAN leaves no loose electron, hole or spin in the film in at least half of the cells, though the film's own bonds may take up or give a pair of electrons. A level under 0 or over the gap lies in a band. Two of the film's atoms count as bonded up to 0.33 Å over their covalent radii's sum, unless both are Si, Ge, B or P and they share two or more N, O or C neighbours. A bond is listed as broken or made only if their distance also changes by over 0.5 Å, and a metal's contacts with metals, Si or Ge aren't listed.", "stablest_charge_at_mid-gap": {"r²SCAN": "+1", "r²SCAN+rVV10": "+1", "PBEsol": "+1", "HSE06": "+1", "DD-PBE0": "+1"}, "its_mean_energy_of_solution_eV": {"from_its_crystal": {"r²SCAN": -0.92, "r²SCAN+rVV10": -1.1, "PBEsol": -0.81}, "from_the_free_atom": {"r²SCAN": -5.03, "r²SCAN+rVV10": -5.44, "PBEsol": -5.42, "HSE06": -4.88, "DD-PBE0": -4.96}}, "references'_moments_μB": {"the_free_atom": 1.0, "an_atom_of_its_crystal": {"r²SCAN": 0.7, "r²SCAN+rVV10": 0.6, "PBEsol": 0.0}}, "mean_charge_levels_over_the_valence_edge_eV": {"r²SCAN": {"+3/+1": 0.18, "+1/0": 2.85}, "r²SCAN+rVV10": {"+3/+1": 0.19, "+1/0": 2.83}, "PBEsol": {"+3/+1": 0.13, "+1/0": 2.71}, "HSE06": {"+3/+1": 0.76, "+1/0": 3.47}, "DD-PBE0": {"+3/+1": 1.36, "+1/0": 4.1}}, "methods_agree_on": {"the_stablest_charge": true, "the_sign_from_its_crystal": true, "the_sign_from_the_free_atom": true}, "by_charge": {"0": {"mean_from_its_crystal_eV": {"r²SCAN": -0.08, "r²SCAN+rVV10": -0.25, "PBEsol": 0.14}, "mean_from_the_free_atom_eV": {"r²SCAN": -4.2, "r²SCAN+rVV10": -4.58, "PBEsol": -4.48, "HSE06": -3.79, "DD-PBE0": -3.81}, "r²SCAN_lowest_sites": {"cell 1": {"from_its_crystal_eV": -0.03, "the_same_in_VASP_6.6.1_eV": -0.03, "film's_bonds_changed": {"broken": {"N–H": 2}, "made": {"H–H": 1}}, "neighbours_Å": "H 2.17, N 2.21, N 2.27, H 2.40, H 2.44, H 2.61, H 2.73", "guest's_Bader_charge_e": 1.89, "cell's_moment_μB": 1.0, "guest's_Hirshfeld_moment_μB": 0.42, "highest_filled_level": {"over_the_film's_valence_edge_eV": 2.05, "share_on_the_guest": 0.23}, "lowest_empty_level": {"over_the_film's_valence_edge_eV": 3.41, "share_on_the_guest": 0.22}, "atoms_within_3.6_Å_of_the_guest_xyz": "H -0.80 -1.89 0.71; H -0.16 -2.18 0.24; N 1.81 0.85 0.96; N -1.75 1.28 -0.66; H 1.03 1.31 -1.72; H 0.67 -1.06 2.10; H -0.84 0.63 2.39; H -0.11 2.11 1.72; H -0.35 -2.10 -1.91; C 0.26 1.37 -2.51; C -1.04 1.68 2.11; Si 1.87 -0.16 2.36; H -1.99 -1.42 -1.90; Si -2.41 1.79 0.79; H 2.39 -0.66 -1.99; C -1.15 -1.70 -2.55; Si -1.51 2.04 -2.14; Si -0.59 -0.12 -3.49; H 3.13 -1.61 -0.69"}, "cell 2": {"from_its_crystal_eV": -0.37, "film's_bonds_changed": {"broken": {"Si–N": 1, "Si–C": 1, "C–H": 1}, "made": {"Si–H": 1, "Si–N": 1}}, "neighbours_Å": "N 2.22, H 2.35, C 2.44, C 2.48, N 2.87, N 2.88", "guest's_Bader_charge_e": 1.65, "cell's_moment_μB": 1.0, "guest's_Hirshfeld_moment_μB": 0.42, "atoms_within_3.6_Å_of_the_guest_xyz": "N 0.02 -1.77 -1.33; H 0.75 1.67 1.47; C 1.12 1.31 -1.73; C -1.81 1.21 1.20; N -1.87 1.05 -1.91; N -2.36 -1.63 0.25; H 1.27 2.29 -1.26; H -0.25 -1.79 2.33; Si -0.57 2.02 2.17; Si -1.27 -2.66 -0.71; Si -2.58 1.68 -0.40; H 2.32 -2.09 -0.13; Si -0.39 1.50 -2.79; H 1.71 -0.66 2.61; Si 1.43 -2.02 -2.30"}, "cell 3": {"from_its_crystal_eV": 0.38, "film's_bonds_changed": {"broken": {"Si–N": 3}, "made": {"Si–Si": 1, "Si–N": 1}}, "neighbours_Å": "H 2.14, N 2.23, N 2.28, N 2.38, N 2.46, N 3.09", "cell's_moment_μB": 1.0, "guest's_Hirshfeld_moment_μB": 0.5, "atoms_within_3.6_Å_of_the_guest_xyz": "H 2.05 0.34 0.51; N 1.11 -0.12 -1.93; N 0.36 0.26 2.24; N -1.25 -2.00 -0.31; N -1.53 0.11 -1.93; Si 1.85 0.86 1.91; H 1.31 -2.44 -0.69; H -1.99 1.00 -1.91; H -1.53 -2.45 0.55; Si -0.14 0.10 -3.03; Si -2.50 -1.18 -1.30; H 2.05 -0.28 -2.25; N -2.34 -0.55 1.94; Si -1.15 0.50 2.92; Si 0.01 -2.98 -1.16; H 1.00 2.98 1.48; H -2.70 2.17 0.64; H 3.49 0.22 -0.77"}, "cell 4": {"from_its_crystal_eV": -0.31, "film's_bonds_changed": {"broken": {"Si–C": 1, "C–H": 1}}, "neighbours_Å": "H 2.02, H 2.40, C 2.44, C 2.51, N 2.52", "guest's_Bader_charge_e": 2.02, "cell's_moment_μB": 1.0, "guest's_Hirshfeld_moment_μB": 0.07, "highest_filled_level": {"over_the_film's_valence_edge_eV": 0.9, "share_on_the_guest": 0.06}, "lowest_empty_level": {"over_the_film's_valence_edge_eV": 2.46, "share_on_the_guest": 0.11}, "atoms_within_3.6_Å_of_the_guest_xyz": "H -0.74 -1.50 -1.13; H 0.49 -0.47 -2.30; C -1.55 0.57 1.79; C 2.47 0.12 0.45; N -0.44 2.31 -0.89; C 1.22 0.37 -2.33; H -1.44 2.32 -1.10; Si -0.14 1.37 2.75; Si 2.84 -0.06 -1.38; Si 2.42 1.97 0.73; Si 0.34 2.03 -2.46; C 0.93 2.65 1.71; H 0.80 0.30 3.20; H -2.91 1.70 -0.32; H -2.21 -2.59 0.22; H 1.05 -3.24 -0.67; Si -2.66 1.93 1.14; H 2.28 2.58 -0.63; Si -0.24 3.47 0.48"}}}, "+1": {"mean_from_its_crystal_eV": {"r²SCAN": -0.92, "r²SCAN+rVV10": -1.1, "PBEsol": -0.81}, "mean_from_the_free_atom_eV": {"r²SCAN": -5.03, "r²SCAN+rVV10": -5.44, "PBEsol": -5.42, "HSE06": -4.88, "DD-PBE0": -4.96}, "r²SCAN_lowest_sites": {"cell 1": {"from_its_crystal_eV": -0.99, "the_same_in_VASP_6.6.1_eV": -0.98, "charge_correction_in_that_eV": 0.33, "film's_bonds_changed": {"broken": {"Si–C": 1, "Si–H": 1, "N–H": 1}, "made": {"Si–H": 2}}, "neighbours_Å": "H 2.12, N 2.28, H 2.29, C 2.35, N 2.50, N 2.56, N 2.60, H 2.62", "guest's_Bader_charge_e": 2.04, "cell's_moment_μB": 0, "lowest_empty_level": {"over_the_film's_valence_edge_eV": 3.1, "share_on_the_guest": 0.31}, "atoms_within_3.6_Å_of_the_guest_xyz": "H -1.23 0.72 -1.56; N 2.16 0.65 0.28; H -1.12 1.78 0.91; C -0.11 -1.49 -1.81; N 1.08 -1.57 1.62; N -2.43 -0.80 0.02; N 1.09 1.19 -2.04; H -0.86 0.14 2.47; H 1.11 -2.27 0.87; H 0.80 -2.10 -1.76; H -2.30 -1.80 -0.11; Si 2.50 -0.46 1.49; Si -2.55 0.02 -1.52; Si 0.47 -0.14 -2.98; Si 2.46 1.68 -1.05; H 0.62 2.01 -2.42; C -1.74 -0.43 2.80; H -1.41 -1.48 2.88; Si -3.16 -0.42 1.55"}, "cell 2": {"from_its_crystal_eV": -1.19, "charge_correction_in_that_eV": 0.34, "film's_bonds_changed": {"broken": {"Si–N": 1, "Si–C": 1, "C–H": 1}, "made": {"Si–H": 1, "Si–N": 1}}, "neighbours_Å": "N 2.18, H 2.35, C 2.42, C 2.44, N 2.53, N 2.80", "guest's_Bader_charge_e": 2.05, "cell's_moment_μB": 0, "atoms_within_3.6_Å_of_the_guest_xyz": "N 0.19 -1.86 -1.12; H 0.91 1.46 1.60; C 1.30 1.27 -1.60; C -1.67 1.15 1.36; N -1.64 0.95 -1.68; N -2.18 -1.70 0.42; H 1.44 2.25 -1.12; Si -2.46 1.63 -0.22; Si -1.11 -2.76 -0.53; Si -0.21 1.46 -2.65; Si -0.40 1.91 2.33; H -0.08 -1.94 2.52; Si 1.61 -2.08 -2.11"}, "cell 3": {"from_its_crystal_eV": -0.55, "charge_correction_in_that_eV": 0.35, "film's_bonds_changed": {"broken": {"Si–N": 3}, "made": {"Si–Si": 1, "Si–N": 1}}, "neighbours_Å": "H 2.13, N 2.20, N 2.23, N 2.33, H 2.38, N 2.41, N 3.10", "guest's_Bader_charge_e": 2.09, "cell's_moment_μB": 0, "atoms_within_3.6_Å_of_the_guest_xyz": "H 1.95 0.73 0.47; N 1.04 0.26 -1.92; N 0.21 0.67 2.12; N -1.46 -1.79 -0.31; H 1.03 -2.06 -0.60; N -1.58 0.46 -1.76; Si 1.72 1.28 1.86; H -1.79 -2.25 0.54; Si -0.20 -2.73 -1.16; H 1.98 0.23 -2.27; Si -0.25 0.47 -3.00; Si -2.64 -0.85 -1.28; H -2.08 1.34 -1.82; N -2.44 -0.21 1.90; Si -1.27 0.85 2.90; H 3.37 0.59 -0.80"}, "cell 4": {"from_its_crystal_eV": -0.93, "charge_correction_in_that_eV": 0.33, "film's_bonds_changed": {"broken": {"N–H": 1}}, "neighbours_Å": "H 2.02, N 2.36, H 2.39, N 2.43, N 2.64, N 2.68, H 2.70, N 2.90", "guest's_Bader_charge_e": 2.11, "cell's_moment_μB": 0, "lowest_empty_level": {"over_the_film's_valence_edge_eV": 2.86, "share_on_the_guest": 0.37}, "atoms_within_3.6_Å_of_the_guest_xyz": "H 1.74 0.47 -0.90; N 0.14 -0.60 2.28; H 0.03 1.76 1.63; N -2.31 -0.56 -0.51; N -0.85 -2.45 0.48; N -0.55 1.72 -1.98; H 2.02 -1.79 0.00; H 1.90 -1.33 1.71; N -2.14 1.95 0.17; Si -0.56 0.86 2.73; H 0.31 2.26 -1.91; Si -2.96 0.54 0.69; Si -0.41 -2.22 2.20; C 2.46 -1.92 0.99; H -0.36 -3.26 0.10; H -1.85 2.56 0.91; Si -2.46 -2.31 -0.22; C -2.42 0.55 2.41; Si -2.01 2.58 -1.41; H -1.36 -1.53 -2.95"}}}, "+2": {"mean_from_its_crystal_eV": {"r²SCAN": 1.51, "r²SCAN+rVV10": 1.28, "PBEsol": 1.47}, "mean_from_the_free_atom_eV": {"r²SCAN": -2.6, "r²SCAN+rVV10": -3.05, "PBEsol": -3.14, "HSE06": -2.63, "DD-PBE0": -2.73}, "r²SCAN_lowest_sites": {"cell 1": {"from_its_crystal_eV": 1.52, "the_same_in_VASP_6.6.1_eV": 1.55, "charge_correction_in_that_eV": 1.29, "film's_bonds_changed": {"broken": {"Si–N": 1}}, "neighbours_Å": "N 2.12, N 2.35, N 2.41, H 2.48, H 2.51, N 2.52, N 2.69", "guest's_Bader_charge_e": 2.12, "cell's_moment_μB": 1.0, "guest's_Hirshfeld_moment_μB": 0.05, "atoms_within_3.6_Å_of_the_guest_xyz": "N -1.81 0.68 -0.87; N 1.86 0.75 -1.22; N 1.00 -1.35 1.72; H 1.41 1.78 0.99; H 0.01 1.35 2.11; N 1.40 -1.87 -0.95; N -0.12 -0.51 -2.64; C 0.84 2.04 1.89; H -2.69 1.07 -0.54; Si 1.18 -2.75 0.55; Si -1.84 0.02 -2.46; Si 1.00 0.82 -2.80; H 2.44 1.58 -1.06; Si 2.85 -0.74 -1.00; Si 0.62 -2.12 -2.55; H 0.26 2.08 -2.82; H 0.42 3.03 1.73"}, "cell 2": {"from_its_crystal_eV": 1.63, "charge_correction_in_that_eV": 1.29, "film's_bonds_changed": {"broken": {"Si–N": 1, "Si–C": 1, "C–H": 1}, "made": {"Si–H": 1, "Si–N": 1}}, "neighbours_Å": "N 2.18, H 2.33, C 2.37, N 2.49, C 2.60, N 2.62", "guest's_Bader_charge_e": 2.06, "cell's_moment_μB": 1.0, "guest's_Hirshfeld_moment_μB": 0.08, "lowest_empty_level": {"over_the_film's_valence_edge_eV": -0.8, "share_on_the_guest": 0.07}, "atoms_within_3.6_Å_of_the_guest_xyz": "N 0.30 -1.79 -1.20; H 1.01 1.47 1.50; C -1.56 1.21 1.32; N -1.51 1.00 -1.71; C 1.49 1.32 -1.67; N -2.02 -1.63 0.37; H 1.57 2.06 -0.85; Si -2.36 1.70 -0.26; Si -0.96 -2.74 -0.61; Si -0.27 1.98 2.26; Si -0.12 1.47 -2.70; H 0.06 -1.88 2.48; Si 1.74 -2.02 -2.17"}, "cell 3": {"from_its_crystal_eV": 1.66, "charge_correction_in_that_eV": 1.22, "film's_bonds_changed": {"broken": {"Si–H": 1, "N–H": 1}, "made": {"Si–N": 1, "H–H": 1}}, "neighbours_Å": "N 2.17, H 2.17, H 2.23, H 2.39, N 2.42, H 2.52, N 2.79", "guest's_Bader_charge_e": 1.79, "cell's_moment_μB": 1.0, "guest's_Hirshfeld_moment_μB": 0.49, "highest_filled_level": {"over_the_film's_valence_edge_eV": 0.94, "share_on_the_guest": 0.32}, "lowest_empty_level": {"over_the_film's_valence_edge_eV": 2.22, "share_on_the_guest": 0.35}, "atoms_within_3.6_Å_of_the_guest_xyz": "N -0.46 2.09 -0.36; H 0.32 -1.35 1.67; H -0.43 -1.60 1.47; H -1.69 0.40 1.40; H 1.85 1.51 0.19; N 0.72 -0.27 -2.30; H 1.40 -2.09 0.09; N -1.53 -1.59 -1.71; Si 0.14 -1.94 -2.20; H 1.73 -0.16 -2.40; Si 1.05 2.80 -0.11; C 1.06 -2.72 -0.75; H -3.08 0.21 0.33; H 0.78 1.13 2.83; Si -1.70 1.43 2.50; Si -1.62 2.61 -1.46; Si -2.68 -0.23 -2.10; C -1.83 1.27 -2.73; C -0.11 0.88 3.44; H -0.17 -0.21 3.54; H 2.10 -1.14 2.64; Si -0.21 0.71 -3.51; H 0.49 -3.54 -0.32"}, "cell 4": {"from_its_crystal_eV": 1.22, "charge_correction_in_that_eV": 1.33, "film's_bonds_changed": "none", "neighbours_Å": "N 2.35, H 2.39, N 2.58, N 2.62, N 2.68, N 2.76, H 2.80", "guest's_Bader_charge_e": 1.66, "cell's_moment_μB": 1.0, "guest's_Hirshfeld_moment_μB": 0.62, "highest_filled_level": {"over_the_film's_valence_edge_eV": 0.86, "share_on_the_guest": 0.53}, "atoms_within_3.6_Å_of_the_guest_xyz": "N -2.22 -0.59 -0.47; H 0.22 1.69 1.67; N -0.74 -2.40 0.59; N -0.40 1.71 -1.94; N 0.31 -0.65 2.58; N -2.00 1.89 0.20; H 2.11 -1.84 0.00; Si -0.51 0.88 2.76; H 2.00 -1.37 1.71; Si -2.85 0.50 0.73; H -0.17 -3.11 0.13; H 0.38 2.37 -2.00; H -1.74 2.52 0.94; Si -0.32 -2.31 2.30; Si -2.36 -2.34 -0.15; H 1.20 -0.63 3.06; C 2.56 -1.96 1.00; C -2.31 0.48 2.46; Si -1.90 2.54 -1.38; H -1.24 -1.56 -2.89; Si -2.95 -0.09 -2.01; Si -0.51 0.80 -3.46"}}}, "+3": {"mean_from_its_crystal_eV": {"r²SCAN": 2.75, "r²SCAN+rVV10": 2.48, "PBEsol": 2.46}, "mean_from_the_free_atom_eV": {"r²SCAN": -1.36, "r²SCAN+rVV10": -1.86, "PBEsol": -2.16, "HSE06": -1.65, "DD-PBE0": -1.79}, "r²SCAN_lowest_sites": {"cell 1": {"from_its_crystal_eV": 3.21, "the_same_in_VASP_6.6.1_eV": 3.29, "charge_correction_in_that_eV": 2.95, "film's_bonds_changed": "none", "neighbours_Å": "N 2.23, N 2.32, H 2.40, H 2.41, N 2.44, H 2.54, N 2.55, N 2.70", "guest's_Bader_charge_e": 2.12, "cell's_moment_μB": 0, "lowest_empty_level": {"over_the_film's_valence_edge_eV": 0.67, "share_on_the_guest": 0.49}, "atoms_within_3.6_Å_of_the_guest_xyz": "N 0.94 -1.33 1.53; N 1.70 0.76 -1.38; H 1.20 1.91 0.81; H -0.17 1.38 1.97; N -2.02 -1.35 -0.29; H -1.61 1.79 -0.82; N 1.34 -1.86 -1.11; N -0.32 -0.59 -2.61; C 0.65 2.09 1.74; Si -1.96 -0.58 -1.97; H -2.81 -0.81 0.09; C -2.30 1.21 -1.46; Si 1.11 -2.77 0.36; H 2.27 1.60 -1.27; Si 2.75 -0.72 -1.18; Si 0.76 0.78 -2.93; Si 2.60 -0.82 2.07; Si 0.53 -2.17 -2.68; H 0.20 3.08 1.64; Si -0.04 -1.97 2.92; Si -1.99 -2.82 0.84; H -0.04 2.01 -2.97"}, "cell 2": {"from_its_crystal_eV": 2.51, "charge_correction_in_that_eV": 2.84, "film's_bonds_changed": {"broken": {"Si–C": 1}, "made": {"Si–N": 1}}, "neighbours_Å": "H 2.23, H 2.28, C 2.32, N 2.50, H 2.59, N 2.61", "guest's_Bader_charge_e": 2.07, "cell's_moment_μB": 0, "lowest_empty_level": {"over_the_film's_valence_edge_eV": 0.98, "share_on_the_guest": 0.47}, "atoms_within_3.6_Å_of_the_guest_xyz": "H 0.80 1.97 0.65; H -0.14 -1.59 1.62; C -1.69 1.54 0.39; N -0.04 -0.88 -2.34; H 1.31 1.71 -1.44; N -2.27 -1.15 -0.59; C -1.06 -1.37 2.19; Si -0.53 2.50 1.33; Si -1.22 -2.09 -1.68; Si -2.60 -1.45 1.12; N 1.84 -0.08 2.65; H 2.55 -0.37 1.97; N -0.50 -3.17 -0.50; C 1.20 1.71 -2.54; Si -0.31 0.77 -3.20; Si -2.44 2.03 -1.23; H 2.50 -2.13 -1.08; N -0.43 1.81 2.92; N 2.68 -1.45 -1.81; Si -0.79 0.10 3.46; N -1.82 1.40 -2.74"}, "cell 3": {"from_its_crystal_eV": 2.77, "charge_correction_in_that_eV": 2.96, "film's_bonds_changed": {"broken": {"Si–N": 1}, "made": {"Si–N": 2}}, "neighbours_Å": "H 2.17, N 2.18, N 2.34, N 2.45, N 2.46, N 2.63", "guest's_Bader_charge_e": 2.11, "cell's_moment_μB": 0, "lowest_empty_level": {"over_the_film's_valence_edge_eV": 0.84, "share_on_the_guest": 0.48}, "atoms_within_3.6_Å_of_the_guest_xyz": "H 2.15 0.20 0.21; N 0.66 0.25 2.06; N -0.93 -2.07 -0.58; N -1.27 0.05 -2.09; N 1.08 -1.02 -1.96; N -1.93 -0.62 1.67; Si 2.16 0.81 1.65; Si -0.83 0.44 2.81; Si 0.53 -2.60 -1.37; H -1.27 -2.71 0.15; Si -2.26 -1.28 -1.54; H -1.82 0.88 -2.30; H 2.09 -0.96 -2.07; H -2.33 2.17 0.43; Si 0.05 -0.18 -3.23; H 1.53 -3.06 -0.38; H -0.88 2.77 1.87; Si -3.43 0.01 0.84"}, "cell 4": {"from_its_crystal_eV": 2.51, "charge_correction_in_that_eV": 2.96, "film's_bonds_changed": "none", "neighbours_Å": "N 2.26, H 2.30, N 2.50, N 2.51, N 2.54, N 2.65", "guest's_Bader_charge_e": 2.15, "cell's_moment_μB": 0, "lowest_empty_level": {"over_the_film's_valence_edge_eV": 0.48, "share_on_the_guest": 0.55}, "atoms_within_3.6_Å_of_the_guest_xyz": "N -2.09 -0.67 -0.53; H 0.33 1.59 1.63; N -1.78 1.75 0.14; N -0.20 1.53 -1.97; N -0.58 -2.42 0.51; N 0.46 -0.72 2.51; Si -2.76 0.41 0.67; Si -0.34 0.81 2.78; H 2.27 -1.95 -0.08; H -1.58 2.42 0.87; H 2.13 -1.46 1.62; H 0.57 2.20 -2.05; H 0.01 -3.12 0.05; C -2.11 0.38 2.36; H 1.40 -0.67 2.89; Si -0.15 -2.40 2.24; Si -2.22 -2.43 -0.22; Si -1.72 2.43 -1.45; Si -2.81 -0.17 -2.09; C 2.71 -2.04 0.92; H -1.11 -1.68 -2.96"}}}}, "doubts": ["Some of these results are doubtful; see the notes after them."], "notes_on_the_results": {"doubts": ["At charge 0 in cell 4, the film ends 0.10 eV lower in r²SCAN once the guest is taken out again, and that gain isn't counted.", "At charge +2 in cell 1, in PBEsol, a hole lies in the film, or in a new bond between its anions.", "At charge +2 in cell 1, in r²SCAN, r²SCAN+rVV10, HSE06 and DD-PBE0, much of the spin lies in the film, away from the guest.", "At charge +2 in cell 4, the film ends 0.07 eV lower in r²SCAN once the guest is taken out again, and that gain isn't counted.", "At charge +3 in cell 4, the film ends 0.07 eV lower in r²SCAN once the guest is taken out again, and that gain isn't counted."]}, "run_times": ["relaxations with a learned potential, and not DFT, 32 runs (141 atoms): 4 to 49 s each on one shared H100.", "relaxations at each charge, in r²SCAN at the searches' cutoff, in our DFT code, 4 runs (141 atoms): 138 to 174 s each on one H200.", "relaxations at each charge, in r²SCAN at the searches' cutoff, in our DFT code, 7 runs (141 atoms): 120 to 972 s each on 4 vCPUs (AMD EPYC 9755, Intel Xeon).", "single points in r²SCAN, then r²SCAN+rVV10, then PBEsol, with the search for lower states, in our DFT code, 20 runs (140 to 141 atoms): 51 to 595 s each on 8 vCPUs (AMD EPYC, Intel Xeon).", "single points in HSE06, then DD-PBE0, with the search for lower states, in our DFT code, 8 runs (140 to 141 atoms): 12 to 24 s each on one H200.", "relaxations of the film with the guest taken out, in r²SCAN at the searches' cutoff, in our DFT code, 4 runs (140 atoms): 369 to 1,062 s each on 4 vCPUs (AMD EPYC, Intel Xeon).", "single points in r²SCAN, with the search for lower states, in our DFT code, 4 runs (140 atoms): 148 to 329 s each on 8 vCPUs (AMD EPYC, AMD EPYC 9755, Intel Xeon).", "single points in HSE06, then DD-PBE0, with the search for lower states, in our DFT code, 12 runs (141 atoms): 14 to 29 s each on one H100.", "the free atom in r²SCAN, in our DFT code (1 atoms): 145 s on 8 vCPUs (AMD EPYC).", "the free atom in r²SCAN+rVV10, in our DFT code (1 atoms): 207 s on 8 vCPUs (AMD EPYC).", "the free atom in PBEsol, in our DFT code (1 atoms): 84 s on 8 vCPUs (AMD EPYC).", "the free atom in HSE06, in our DFT code (1 atoms): 171 s on 8 vCPUs (AMD EPYC).", "the free atom in DD-PBE0, in our DFT code (1 atoms): 186 s on 8 vCPUs (AMD EPYC).", "the guest's own crystal, relaxed in r²SCAN, in our DFT code (2 atoms): 64 s on 8 vCPUs (AMD EPYC).", "the guest's own crystal, relaxed in r²SCAN+rVV10, in our DFT code (2 atoms): 63 s on 8 vCPUs (AMD EPYC).", "the guest's own crystal, relaxed in PBEsol, in our DFT code (2 atoms): 26 s on 8 vCPUs (AMD EPYC)."]}